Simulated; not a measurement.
{"formula": "Ca2MgNi4Sb3", "space_group": "P-4m2", "property": "electric field gradients and quadrupole couplings", "method": {"name": "r²SCAN", "program": "dft", "known_error": "In our tests on 74 crystals, 83 quadrupole couplings of various elements lay typically 10% from the measured ones, and within 25% four times in five, though small ones can be far off."}, "notes": ["Spin–orbit coupling is left out, which can move the gradients at and beside Sb. In our tests it moved some heavy elements' by next to nothing, and Bi's in Bi₂Se₃ by over half."], "caution": "Some of these results are doubtful; see the notes after them.", "values": {"sites": null}, "structure": {"cell": {"a": 4.295, "c": 10.356}, "sites": [["Ca", "2g", 0, 0.5, 0.26], ["Mg", "1a", 0, 0, 0], ["Ni", "1c", 0.5, 0.5, 0.5], ["Ni", "1d", 0, 0, 0.5], ["Ni", "2g", 0, 0.5, 0.8669], ["Sb", "1b", 0.5, 0.5, 0], ["Sb", "2g", 0, 0.5, 0.6298]], "relaxed_in": "r²SCAN", "starting_structure": "a calculated one from the Alexandria database"}, "ground_state": {"method": "r²SCAN", "program": "dft", "energy_above_hull_meV_per_atom": 52, "magnetic_order": "none"}, "notes_on_the_results": {"notes": ["The gradients are for atoms at rest. Vzz is the tensor's principal value of largest size, in 10²¹ V/m², and η its asymmetry. C_Q is the size of eQVzz/h, for ¹²¹Sb, which has spin 5/2 and Q = −543 mb (Stone, IAEA, INDC(NDS)-0833, 2021). A site's number counts its element's sites in the structure's order. None is given as a value, since a gradient at Sb didn't settle.", "The gradient at Sb1 didn't settle, since its Vzz of about +0.05 changes by 0.11 on a coarser mesh of k-points.", "At Sb2, Vzz = −1.05 along c (towards a neighbouring Ni) and η = 0.72, so ¹²¹Sb has C_Q = 13.8 MHz and its highest NQR line at 3.83 MHz. A coarser mesh of k-points changes it by 5%.", "By Löwdin's projections, Sb2's p orbital along the axis of Vzz holds 1.27 electrons, and the two across it 1.31 each on average. These counts move charge from anions to cations, so they compare only between sites with like neighbours, and to about 0.03 electron. In our tests an imbalance of under 0.2 electron followed the gradient poorly.", "Vzz at other sites: Ca +0.89, Mg +0.50, Ni1 +0.42, Ni2 +0.75, Ni3 +3.63.", "At another element's site that isn't called unsure, a coarser mesh of k-points may change the gradient by up to a quarter, or by 0.04 × 10²¹ V/m² where it is small."]}, "run_times": {"this_property": ["r²SCAN single point with electric field gradients (10 atoms, 2,048 k-points): 37 s on 16 vCPUs (AMD EPYC).", "r²SCAN single point with electric field gradients (10 atoms, 968 k-points): 70 s on 4 vCPUs (AMD EPYC).", "r²SCAN single point (10 atoms, 486 k-points): 61 s on 4 vCPUs (AMD EPYC).", "Together these used 19 vCPU-minutes."]}}